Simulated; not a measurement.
{"formula": "HfTi5C4", "space_group": "C2/m", "property": "relaxed structure and formation energy", "method": {"name": "r²SCAN", "program": "dft", "known_error": "On alloys and other crystals with few anions or none in our tests, it missed measured formation enthalpies by 0.05 eV per atom and volumes by 1.5% on average. Its competing phases and elements may have used any of our builds. Put on one zero, their energies agreed within 0.13 meV per atom in nine of ten, but about one magnetic run in fifty ended in another state."}, "notes": ["A learned potential took the relaxation's first steps, and DFT finished it. No distortion of lower symmetry was looked for, except any that an order of spins or orbitals brings, so the crystal may be unstable against one.", "The values with spin–orbit coupling rest on a further run, with no atom moved. All the others leave it out.", "The hull is built from a list of measured and predicted phases of these elements, in the same method. Most of those were relaxed by a learned potential and then loosely by DFT, which in a few left the potential's cell as it was.", "In our tests the cohesive energies of 22 transition metals missed by 0.4 eV per atom on average, and a compound carries its elements' errors in proportion.", "The states at the Fermi level are averaged over about 0.1 eV.", "A label such as Ti1 counts that element's sites, in the structure's order.", "The formation energy is relative to hcp Hf, ω-Ti (lower in r²SCAN than its usual form) and graphite.", "Our list of phases has no other structure of this formula, so none was compared."], "structure": {"cell": {"a": 13.464, "b": 3.132, "c": 6.217, "beta": 104.72}, "sites": [["Hf", "2a", 0, 0, 0], ["Ti", "2c", 0, 0, 0.5], ["Ti", "4i", 0.334, 0, 0.1443], ["Ti", "4i", 0.3346, 0, 0.6784], ["C", "4i", 0.1738, 0, 0.098], ["C", "4i", 0.4971, 0, 0.7349]], "relaxed_in": "r²SCAN", "before_relaxation": {"source": "a calculated one from the Alexandria database", "space_group": "C2/m", "cell": {"a": 13.515, "b": 3.141, "c": 6.227, "beta": 104.82}, "sites": [["Hf", "2a", 0, 0, 0], ["Ti", "2c", 0, 0, 0.5], ["Ti", "4i", 0.3342, 0, 0.1444], ["Ti", "4i", 0.335, 0, 0.6771], ["C", "4i", 0.1739, 0, 0.0988], ["C", "4i", 0.4972, 0, 0.7348]]}}, "values": {"formation_energy_eV_per_atom": -0.813, "energy_above_hull_meV_per_atom": 94, "cohesive_energy_eV_per_atom": 6.84, "band_gap_eV": 0.0, "states_at_fermi_level_per_eV_per_atom": 0.57, "unenhanced_sommerfeld_coefficient_mJ_per_K2_per_mol_of_atoms": 1.34, "density_g_per_cm3": 6.1, "volume_Å3_per_atom": 12.68, "magnetic_order": "none", "formation_energy_with_spin_orbit_eV_per_atom": -0.814, "band_gap_with_spin_orbit_eV": 0.0, "states_at_fermi_level_with_spin_orbit_per_eV_per_atom": 0.57, "dimensions_of_bonding": 3, "is_polar": false, "nearest_neighbours_Å": {"Ti–C": 2.1, "Hf–C": 2.26}, "neighbours": {"Hf": "6 C (2 at 2.26 and 4 at 2.27 Å), 10 Ti (4 at 3.02, 4 at 3.04 and 2 at 3.11 Å) and 2 Hf at 3.13 Å [HfC₆ octahedron]", "Ti1": "4 C at 2.15 Å, 2 Hf at 3.11 Å and 10 Ti (6 at 3.13 and 4 at 3.15 Å)", "Ti2": "4 C (1 at 2.10, 2 at 2.16 and 1 at 2.21 Å), 10 Ti at 2.90 to 3.32 Å and 2 Hf at 3.04 Å", "Ti3": "3 C (2 at 2.12 and 1 at 2.13 Å), 10 Ti at 2.90 to 3.32 Å and 2 Hf at 3.02 Å", "C1": "5 Ti (1 at 2.10, 2 at 2.12 and 2 at 2.16 Å) and 1 Hf at 2.26 Å", "C2": "4 Ti (1 at 2.13, 2 at 2.15 and 1 at 2.21 Å) and 2 Hf at 2.27 Å"}, "lowest_mixture_of_other_formulas": [{"formula": "Ti3C2", "space_group": "Fddd", "share_of_atoms": 0.833, "formation_energy_eV_per_atom": -0.903, "structure_is_from": "Alexandria"}, {"formula": "Hf3C2", "space_group": "Fddd", "share_of_atoms": 0.167, "formation_energy_eV_per_atom": -0.929, "structure_is_from": "Alexandria"}], "energy_above_that_mixture_meV_per_atom": 94}, "notes_on_the_results": {"notes": ["Through its 6 C, Hf shares edges with 2 Hf and 10 Ti, and corners with 6 Ti. Through its 4 C, Ti1 shares edges with 2 Hf and 2 Ti, and corners with 4 Hf and 8 Ti (Ti–C–Ti 92 to 95°). Through its 4 C, Ti2 shares edges with 2 Hf and 3 Ti, and corners with 1 Hf and 9 Ti (Ti–C–Ti 92 to 174°). Through its 3 C, Ti3 shares edges with 2 Hf and 1 Ti, and corners with 9 Ti (Ti–C–Ti 95 to 174°).", "No lower state came from starting with parallel or opposed spins."]}, "run_times": {"relaxation_and_ground_state": ["The learned potential PET-MAD, first guess at the structure, which DFT may not use (10 atoms): 10 s on 4 vCPUs (AMD EPYC).", "r²SCAN single point, 3 runs (10 atoms): from 11 s (288 k-points, light settings) to 21 s (80 k-points, spin-polarised) on 4 vCPUs (AMD EPYC), summing to 43 s.", "r²SCAN single point, 9 runs: from 9 s (10 atoms, 288 k-points, spin-polarised, light settings) to 24 s (20 atoms, 144 k-points, spin-polarised, light settings) on 16 vCPUs (AMD EPYC), summing to 2.2 min.", "r²SCAN relaxation (10 atoms, 288 k-points, 5 steps): 11 s on 16 vCPUs (AMD EPYC).", "r²SCAN single point with band energies (10 atoms, 405 k-points, bands at 463 k-points): 13 s on 16 vCPUs (AMD EPYC).", "r²SCAN single point with density of states (10 atoms, 200 k-points, 1,600-point k-mesh for the density of states): 10 s on 16 vCPUs (AMD EPYC).", "r²SCAN+SOC single point with density of states (10 atoms, 200 k-points, 1,600-point k-mesh for the density of states): 42 s on 16 vCPUs (AMD EPYC).", "Together these used 60 vCPU-minutes."]}}